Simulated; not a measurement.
{"material": "amorphous Hf₆₈Te₃₂ oxide", "family": "optical oxide films and glasses", "design": {"base": "Hf", "second": "Te", "second_percent": 32, "third": null, "third_percent": 0, "fourth": null, "fourth_percent": 0}, "nominal_atomic_percent": {"Hf": 22.67, "O": 66.67, "Te": 10.67}, "method": "One cell of this glass, which learned potentials quenched from the melt and DFT then relaxed. One cell's values scatter about the glass's. Springs kept the hot anions from pairing. So fast a quench leaves more disorder than a real glass has, and the composition may really crystallise or unmix. VASP then calculated the cells in r²SCAN+rVV10 at one k-point, without spin. A cell counts as relaxed if no force is over 0.15 eV/Å. A learned potential proposes how the ions follow a strain or a field, and directions in which it slides are pinned. That can leave one cell's modulus a fifth too high. The moduli are Voigt's averages, an upper bound. Neighbours are counted within 1.32 times the cation's usual distance to its three nearest anions, and their means are over the cations. The mean bond length averages each kind of bond's median. The formation energy is from the elements' crystals and molecules, whose runs had their own cutoff and k-meshes, with no correction. The electrons' responses are plain r²SCAN's. The spectrum is of independent electrons on a finer mesh, with the empty bands raised by HSE06's shift. Tauc's line is fitted where α is 30,000 to 200,000 per cm, and no gap is given where it ends well below the cells' lowest transitions. The index is at 633 nm, from ε∞ in a finite field, with that spectrum's dispersion.", "check_against_measurements": {"summary": "Against measurements on dense films and bulk glasses of oxides and oxynitrides, this method's mean error, and its root-mean-square error in a change, were: density 1% low and 5% (45 cases); Young's modulus 18% low and 21% (29 cases); index 1% high and 3% (34 cases); dielectric constant κ 3% low and 37% (76 cases); Tauc gap 13% low and 23% (31 cases, and 1 with no value). Over amorphous materials of all sorts, they were 1% high and 2% for 50 bond lengths, and 1% high and 13% for 53 coordination numbers. No formation energy or thermal conductivity was compared.", "properties": {"density": {"bar": "met", "least_change_taken_as_resolved": "12%"}, "Young's modulus": {"bar": "missed, with an error in a change of 21% (23% among films), against a bar of 11% and 64% for predicting no change", "least_change_taken_as_resolved": "26%"}, "refractive index": {"bar": "missed, with an error in a change of 4.1% among films, against a bar of 3.5% and 19% for predicting no change", "least_change_taken_as_resolved": "7%"}, "dielectric constant κ": {"bar": "missed, with an error in a change of 37% (45% among films), against a bar of 15% and 90% for predicting no change", "least_change_taken_as_resolved": "57%"}, "Tauc gap": {"bar": "missed, with an error in a change of 23%, against a bar of 9% and 39% for predicting no change", "least_change_taken_as_resolved": "26%"}, "mean bond length": {"bar": "missed, with an error in a change of 2.7% among films, against a bar of 2% and 22% for predicting no change", "least_change_taken_as_resolved": "4%"}, "mean coordination number": {"bar": "missed, with an error in a change of 13% (15% among films), against a bar of 10% and 69% for predicting no change", "least_change_taken_as_resolved": "17%"}}}, "atoms_in_the_cell": {"Hf": 23, "O": 68, "Te": 11}, "density_g_per_cm3": 7.822, "youngs_modulus_gpa": 104.319, "mean_coordination": 5.5, "mean_bond_length_angstrom": 2.073, "formation_energy_ev_per_atom": -2.866, "static_dielectric_constant": 18.085, "refractive_index": 2.105, "tauc_gap_ev": 4.232, "bulk_modulus_gpa": 80.369, "shear_modulus_gpa": 40.633, "electronic_dielectric_constant": 4.258, "hse06_gap_between_levels_at_gamma_ev": 4.278, "failures": [], "structure_from_the_learned_potential": {"cubic_cell_side_angstrom": 11.185, "positions_angstrom": {"Hf": [[2.029, 7.594, 4.4], [7.14, 3.79, 3.509], [4.318, 5.385, 4.516], [3.651, 4.913, 10.366], [5.503, 1.841, 5.606], [9.625, 4.801, 7.289], [2.509, 1.979, 0.905], [2.62, 0.112, 7.273], [6.327, 4.556, 7.464], [7.342, 9.95, 9.822], [9.641, 10.509, 1.579], [11.167, 7.259, 1.268], [6.437, 6.707, 10.307], [0.007, 10.617, 9.867], [3.56, 7.299, 1.319], [4.708, 9.547, 4.507], [3.734, 10.072, 10.229], [1.415, 4.806, 2.434], [1.743, 10.315, 2.196], [7.935, 7.568, 7.615], [10.0, 3.291, 1.685], [7.622, 9.935, 5.814], [11.048, 10.423, 5.169]], "O": [[7.853, 9.669, 7.792], [0.434, 5.01, 7.992], [4.167, 0.376, 8.685], [0.298, 10.16, 0.64], [3.596, 1.091, 5.805], [9.087, 4.004, 3.602], [9.63, 3.291, 10.819], [1.808, 1.899, 7.91], [7.656, 10.088, 1.984], [7.91, 5.679, 6.626], [9.753, 6.694, 8.22], [4.626, 2.014, 1.227], [2.616, 9.52, 3.975], [0.823, 3.196, 1.132], [6.003, 11.075, 5.576], [11.112, 10.4, 3.145], [6.466, 8.453, 0.287], [4.098, 7.531, 4.96], [6.467, 1.858, 3.568], [9.707, 8.357, 1.853], [3.043, 6.279, 3.095], [7.907, 7.967, 9.595], [0.236, 3.259, 3.57], [9.105, 10.497, 10.721], [2.07, 1.043, 2.742], [10.541, 0.991, 8.762], [5.632, 10.942, 10.724], [0.082, 8.322, 4.95], [3.915, 9.664, 6.556], [7.102, 0.639, 8.825], [0.076, 7.338, 10.48], [6.197, 8.293, 6.432], [0.516, 6.505, 3.391], [2.942, 11.029, 0.65], [3.279, 8.291, 10.856], [6.694, 9.082, 4.114], [2.309, 5.68, 0.717], [1.725, 8.221, 1.94], [2.837, 5.766, 8.775], [2.254, 4.573, 4.632], [1.982, 10.265, 9.158], [10.454, 5.77, 5.684], [5.981, 5.373, 3.462], [4.936, 8.426, 2.455], [5.198, 8.953, 9.0], [4.672, 5.235, 6.473], [6.839, 3.461, 5.576], [3.037, 3.097, 10.454], [9.678, 1.305, 1.931], [4.729, 11.047, 3.077], [10.573, 9.18, 8.604], [7.78, 3.481, 1.498], [5.476, 4.603, 9.492], [8.847, 8.184, 5.798], [4.904, 6.109, 0.376], [4.401, 3.202, 4.539], [7.847, 5.488, 10.91], [5.556, 2.511, 7.578], [1.964, 6.698, 6.303], [8.154, 4.028, 8.574], [10.699, 5.331, 1.509], [10.195, 3.117, 6.401], [2.915, 3.401, 2.486], [1.083, 1.22, 10.615], [6.247, 6.562, 8.281], [9.183, 11.012, 5.379], [1.179, 10.205, 6.574], [0.416, 1.184, 5.186]], "Te": [[4.586, 8.028, 7.392], [2.499, 2.544, 4.227], [6.91, 8.336, 2.231], [5.544, 1.514, 9.358], [10.116, 2.314, 4.701], [0.54, 2.4, 9.218], [5.889, 0.848, 1.956], [7.789, 3.615, 10.613], [0.251, 7.512, 8.632], [9.888, 7.033, 4.476], [2.167, 5.006, 7.13]]}}, "structure_relaxed_by_dft": {"cubic_cell_side_angstrom": 11.188, "positions_angstrom": {"Hf": [[2.024, 7.615, 4.388], [7.136, 3.806, 3.483], [4.312, 5.404, 4.514], [3.642, 4.915, 10.367], [5.506, 1.836, 5.602], [9.638, 4.808, 7.291], [2.515, 1.968, 0.918], [2.616, 0.101, 7.282], [6.328, 4.554, 7.448], [7.337, 9.95, 9.82], [9.643, 10.503, 1.581], [11.178, 7.258, 1.267], [6.431, 6.71, 10.309], [11.178, 10.636, 9.874], [3.552, 7.296, 1.328], [4.685, 9.588, 4.515], [3.736, 10.072, 10.243], [1.407, 4.805, 2.432], [1.741, 10.324, 2.195], [7.946, 7.561, 7.624], [10.002, 3.291, 1.686], [7.619, 9.917, 5.812], [11.06, 10.426, 5.164]], "O": [[7.866, 9.663, 7.793], [0.445, 5.017, 7.977], [4.174, 0.364, 8.691], [0.299, 10.156, 0.635], [3.622, 1.046, 5.801], [9.082, 4.002, 3.611], [9.632, 3.308, 10.82], [1.825, 1.897, 7.933], [7.659, 10.074, 2.005], [7.921, 5.676, 6.629], [9.773, 6.705, 8.226], [4.635, 2.009, 1.224], [2.611, 9.547, 3.98], [0.821, 3.194, 1.136], [6.021, 11.082, 5.572], [11.113, 10.399, 3.141], [6.477, 8.455, 0.3], [4.096, 7.562, 4.959], [6.44, 1.876, 3.554], [9.722, 8.354, 1.866], [3.044, 6.284, 3.103], [7.905, 7.967, 9.601], [0.214, 3.256, 3.573], [9.112, 10.5, 10.724], [2.051, 1.043, 2.744], [10.563, 1.024, 8.772], [5.63, 10.943, 10.735], [0.076, 8.313, 4.942], [3.938, 9.665, 6.58], [7.086, 0.629, 8.83], [0.107, 7.332, 10.471], [6.206, 8.281, 6.451], [0.52, 6.508, 3.371], [2.945, 11.032, 0.652], [3.27, 8.292, 10.865], [6.661, 9.084, 4.109], [2.305, 5.678, 0.725], [1.732, 8.226, 1.966], [2.83, 5.753, 8.764], [2.249, 4.57, 4.619], [1.987, 10.267, 9.16], [10.456, 5.783, 5.685], [5.954, 5.379, 3.443], [4.922, 8.448, 2.435], [5.214, 8.934, 9.018], [4.672, 5.251, 6.476], [6.825, 3.477, 5.565], [3.023, 3.098, 10.467], [9.681, 1.3, 1.915], [4.735, 11.074, 3.064], [10.576, 9.184, 8.624], [7.768, 3.484, 1.489], [5.455, 4.601, 9.479], [8.846, 8.166, 5.783], [4.892, 6.114, 0.368], [4.374, 3.21, 4.569], [7.835, 5.474, 10.898], [5.574, 2.499, 7.579], [1.985, 6.677, 6.275], [8.153, 4.026, 8.574], [10.693, 5.328, 1.516], [10.232, 3.14, 6.392], [2.909, 3.392, 2.508], [1.092, 1.213, 10.63], [6.26, 6.551, 8.286], [9.188, 10.972, 5.361], [1.194, 10.175, 6.571], [0.405, 1.182, 5.186]], "Te": [[4.597, 8.031, 7.394], [2.497, 2.566, 4.251], [6.89, 8.336, 2.239], [5.535, 1.514, 9.353], [10.119, 2.322, 4.713], [0.574, 2.41, 9.247], [5.9, 0.855, 1.95], [7.799, 3.611, 10.597], [0.258, 7.533, 8.633], [9.887, 7.028, 4.471], [2.164, 5.004, 7.121]]}}, "run_times": ["melt and quench on the learned potential PET-MAD-S 1.6 (with VASP's single points, to correct its pressure), 6 runs (99 to 102 atoms): 5,411 to 10,144 s each on 4 vCPUs (Intel Xeon).", "r²SCAN+rVV10 relaxation in VASP, 6 runs (99 to 102 atoms): 263 to 749 s each on 16 vCPUs (AMD EPYC, Intel Xeon).", "r²SCAN response to a field in VASP, 4 runs (99 to 102 atoms): 736 to 3,347 s each on 16 vCPUs (AMD EPYC, Intel Xeon).", "r²SCAN+rVV10 force constants in VASP, 4 runs (99 to 102 atoms): 582 to 870 s each on 16 vCPUs (AMD EPYC, Intel Xeon).", "r²SCAN+rVV10 elastic constants in VASP, 6 runs (99 to 102 atoms): 529 to 1,197 s each on 16 vCPUs (AMD EPYC, Intel Xeon).", "HSE06 levels in VASP, 4 runs (99 to 102 atoms): 138 to 270 s each on 16 vCPUs (AMD EPYC, Intel Xeon).", "r²SCAN optical spectrum in VASP, 4 runs (99 to 102 atoms): 436 to 2,209 s each on 16 vCPUs (AMD EPYC, Intel Xeon).", "r²SCAN response to a field in VASP (again, by damped steps, as the Born charges had missed their sum rule) (102 atoms): 2,201 s on 16 vCPUs (AMD EPYC)."]}